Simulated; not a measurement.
{"formula": "Sr2Mg", "space_group": "P4/mmm", "property": "Bader charges", "method": {"name": "r²SCAN, with Bader's analysis of the density", "program": "our DFT code", "known_error": "In our tests on over 100 crystals, our DFT code's and VASP's mean charges of an element differed by 0.01 e in the median, and by about 0.3 e at most, in perchlorates, where our DFT code's match a calculation with all the electrons."}, "notes": ["Sites are numbered by element in the order of the structure's list, and are given only where an element's atoms differ by 0.05 e or more.", "A Bader charge is not an oxidation state: in a salt it's usually smaller, and in an alloy it also counts how the atoms share the space.", "Our own script averages the atoms' charges, and gives any maximum of the density on a bond between two like atoms of a non-metal or metalloid to those atoms.", "Electrons between the atoms, as in an electride, count as an atom's unless the density has a maximum there."], "values": {"mean_charges_e": {"Sr": 0.73, "Mg": -1.46}, "charges_of_unlike_sites_e": {"Sr1": 1.14, "Sr2": -0.1, "Sr3": 0.94}, "mean_basin_volumes_Å3": {"Sr": 37.4, "Mg": 55.7}}, "structure": {"cell": {"a": 4.231, "c": 14.587}, "sites": [["Sr", "1a", 0, 0, 0], ["Sr", "1d", 0.5, 0.5, 0.5], ["Sr", "2g", 0, 0, 0.2839], ["Mg", "2h", 0.5, 0.5, 0.1426]], "relaxed_in": "r²SCAN", "starting_structure": "a calculated one from the Alexandria database"}, "ground_state": {"method": "r²SCAN", "program": "our DFT code", "energy_above_hull_meV_per_atom": 28, "magnetic_order": "none"}, "run_times": {"this_property": ["Our DFT code, r²SCAN single point with Bader charges (6 atoms, 392 k-points): 13 s on 4 vCPUs (AMD EPYC)."]}}